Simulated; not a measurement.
{"formula": "C8H4CaO4", "space_group": "P2_1/c", "property": "electric field gradients and quadrupole couplings", "method": {"name": "r²SCAN+rVV10", "program": "dft", "known_error": "In our tests on 74 crystals, 83 quadrupole couplings of various elements lay typically 10% from the measured ones, and within 25% four times in five, though small ones can be far off."}, "notes": ["The gradients are for atoms at rest. Vzz is the tensor's principal value of largest size. A coupling is the size of eQVzz/h, for the isotope's tabulated quadrupole moment Q (Stone, IAEA, INDC(NDS)-0833, 2021). A site's number counts its element's sites in the structure's order.", "Our tests had no ²H. Where water or a CH₃, NH₃ or NH₄ group turns, a measured coupling is an average, and can be far smaller.", "The remaining notes are on the crystal's structure and ground state.", "The gap in r²SCAN+rVV10 is typically 20 to 30% too narrow, by our tests."], "structure": {"cell": {"a": 13.388, "b": 6.575, "c": 9.538, "beta": 109.14}, "sites": [["Ca", "4e", 0.0153, 0.0373, 0.3177], ["H", "4e", 0.2807, 0.7137, 0.9921], ["H", "4e", 0.3588, 0.106, 0.7229], ["H", "4e", 0.4624, 0.6457, 0.5583], ["H", "4e", 0.5011, 0.1969, 0.1743], ["C", "4e", 0.1133, 0.6308, 0.5368], ["C", "4e", 0.1579, 0.2067, 0.6675], ["C", "4e", 0.2199, 0.532, 0.5785], ["C", "4e", 0.2419, 0.1606, 0.1435], ["C", "4e", 0.2996, 0.6392, 0.5457], ["C", "4e", 0.343, 0.2424, 0.1757], ["C", "4e", 0.4007, 0.5592, 0.5815], ["C", "4e", 0.4225, 0.1321, 0.1468], ["O", "4e", 0.0647, 0.6384, 0.6296], ["O", "4e", 0.0801, 0.7094, 0.409], ["O", "4e", 0.116, 0.0745, 0.57], ["O", "4e", 0.1332, 0.2244, 0.7834]], "relaxed_in": "r²SCAN+rVV10", "starting_structure": "a measured one from the Crystallography Open Database"}, "values": {"sites": {"Ca": {"Vzz_1e21_V_per_m2": -1.64, "asymmetry": 0.58, "isotope": "43Ca", "quadrupole_coupling_size_MHz": 1.62, "highest_NQR_line_MHz": 0.334}, "H1": {"Vzz_1e21_V_per_m2": 2.85, "asymmetry": 0.06, "isotope": "2H", "quadrupole_coupling_size_MHz": 0.197, "highest_NQR_line_MHz": 0.151}, "H2": {"Vzz_1e21_V_per_m2": 2.87, "asymmetry": 0.08, "isotope": "2H", "quadrupole_coupling_size_MHz": 0.198, "highest_NQR_line_MHz": 0.153}, "H3": {"Vzz_1e21_V_per_m2": 2.88, "asymmetry": 0.06, "isotope": "2H", "quadrupole_coupling_size_MHz": 0.199, "highest_NQR_line_MHz": 0.152}, "H4": {"Vzz_1e21_V_per_m2": 2.87, "asymmetry": 0.06, "isotope": "2H", "quadrupole_coupling_size_MHz": 0.198, "highest_NQR_line_MHz": 0.151}, "C1": {"Vzz_1e21_V_per_m2": 4.02, "asymmetry": 0.35}, "C2": {"Vzz_1e21_V_per_m2": 4.07, "asymmetry": 0.32}, "C3": {"Vzz_1e21_V_per_m2": 2.2, "asymmetry": 0.38}, "C4": {"Vzz_1e21_V_per_m2": 2.39, "asymmetry": 0.36}, "C5": {"Vzz_1e21_V_per_m2": 3.07, "asymmetry": 0.15}, "C6": {"Vzz_1e21_V_per_m2": 2.64, "asymmetry": 0.18}, "C7": {"Vzz_1e21_V_per_m2": 2.89, "asymmetry": 0.14}, "C8": {"Vzz_1e21_V_per_m2": 3.04, "asymmetry": 0.13}, "O1": {"Vzz_1e21_V_per_m2": -13.1, "asymmetry": 0.58, "Vzz_axis": "at 89° to its shortest bond (to C)", "isotope": "17O", "quadrupole_coupling_size_MHz": 8.13, "highest_NQR_line_MHz": 2.3}, "O2": {"Vzz_1e21_V_per_m2": -13.4, "asymmetry": 0.61, "Vzz_axis": "at 89° to its shortest bond (to C)", "isotope": "17O", "quadrupole_coupling_size_MHz": 8.28, "highest_NQR_line_MHz": 2.34}, "O3": {"Vzz_1e21_V_per_m2": -12.3, "asymmetry": 0.59, "Vzz_axis": "at 88° to its shortest bond (to C)", "isotope": "17O", "quadrupole_coupling_size_MHz": 7.6, "highest_NQR_line_MHz": 2.15}, "O4": {"Vzz_1e21_V_per_m2": -12.4, "asymmetry": 0.55, "Vzz_axis": "at 87° to its shortest bond (to C)", "isotope": "17O", "quadrupole_coupling_size_MHz": 7.67, "highest_NQR_line_MHz": 2.19}}}, "ground_state": {"method": "r²SCAN+rVV10", "program": "dft", "energy_above_hull_meV_per_atom": 173, "magnetic_order": "none"}, "notes_on_the_results": {"notes": ["By Löwdin's projections, O1's p orbital along the axis of Vzz holds 1.83 electrons, and the two across it 1.51 each on average; O2's p orbital along the axis of Vzz holds 1.83 electrons, and the two across it 1.51 each on average; O4's p orbital along the axis of Vzz holds 1.81 electrons, and the two across it 1.51 each on average. These counts move charge from anions to cations, so they compare only between sites with like neighbours, and to about 0.03 electron. In our tests such counts followed large changes of a gradient, but not always those of about 10%."]}, "run_times": {"this_property": ["r²SCAN+rVV10 single point with electric field gradients (68 atoms, 50 k-points): 26 s on 16 vCPUs (AMD EPYC).", "r²SCAN+rVV10 single point (68 atoms, 50 k-points): 43 s on 16 vCPUs (AMD EPYC).", "Together these used 18 vCPU-minutes."]}}